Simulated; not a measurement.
{"formula": "Na2AgP2O7", "space_group": "C2/c", "property": "altermagnetism and spin splitting", "method": {"name": "r²SCAN", "program": "dft", "known_error": "Its classing of a given order agreed with a second analysis for all 137 antiferromagnets in our tests, and r²SCAN overstated the largest splitting by 40% in the one metal that we set against photoemission (Yang et al., arXiv:2405.12575)."}, "notes": ["These values belong to the calculated collinear order, which may well not be the real one, and another order would have others.", "In the calculated order, spins are opposed in all of the Ag–Ag pairs at 4.10 Å and in none at 5.89 Å. The real crystal's pattern can be another.", "The remaining notes are on the crystal's structure and ground state.", "r²SCAN can choose the wrong magnetic order, or give one to a crystal that really has none."], "caution": "Some of these results are doubtful; see the notes after them.", "values": {"is_altermagnet": true, "largest_spin_moment_within_a_sphere_μB": 0.47, "wave_type": "d", "mean_splitting_in_the_top_1_eV_of_filled_states_eV": 0.016, "mean_splitting_in_the_bottom_1_eV_of_empty_states_eV": 0.011, "largest_splitting_in_those_filled_states_eV": 0.058, "is_clearly_below_other_sorts_of_order": false, "best_other_order_less_best_altermagnet_meV_per_magnetic_atom": -0.1}, "structure": {"cell": {"a": 14.613, "b": 5.889, "c": 8.192, "beta": 114.56}, "sites": [["Na", "8f", 0.2327, 0.1319, 0.3021], ["Ag", "4a", 0, 0, 0], ["P", "8f", 0.1085, 0.3543, 0.8491], ["O", "4e", 0, 0.5246, 0.25], ["O", "8f", 0.1096, 0.2425, 0.0188], ["O", "8f", 0.1181, 0.1783, 0.7178], ["O", "8f", 0.1874, 0.4652, 0.3945]], "relaxed_in": "r²SCAN", "starting_structure": "a calculated one from the Open Quantum Materials Database"}, "ground_state": {"method": "r²SCAN", "program": "dft", "energy_above_hull_meV_per_atom": 0, "magnetic_order": "antiferromagnetic"}, "notes_on_the_results": {"notes": ["It is an altermagnet, of d-wave type. No translation or inversion takes one spin's atoms to the other's, but a twofold rotation does. So the two spins' bands are split, with a sign that changes across two surfaces through Γ. Of the orders that were searched, the best that isn't an altermagnet lies within 1 meV per Ag of it, which is too close to rank. That compares the best order of each sort on the structure and k-points of the search's rougher runs, and so leaves out what each gains by relaxing. An order that alternates from cell to cell is no altermagnet. For each of the 5 distinct ways to double the cell, the one that is most like this order was also run, with no atom moved from this order's own relaxed structure. The lowest of those, which alternates across the (100) planes, lies within 1 meV per Ag of it, which is too close to rank. The energy that is given for the best other order counts the lowest of the doubled cells too.", "The splittings leave out spin–orbit coupling, and are between each band and the same band of the other spin at its k-point. A mean splitting is over a mesh of 251 k-points that is skewed to keep off the planes where symmetry allows no splitting. The largest splitting found in the top 1 eV of the filled states is 0.058 eV, between −1.05 and −0.99 eV from the valence top, at a point near k = (0.87, 0.42, −0.38). Bands are paired in order of energy, which understates a splitting where they cross. Here k is in the reciprocal axes of the conventional cell.", "The remaining notes are on the crystal's structure and ground state.", "Without a U, the gap in r²SCAN of a compound with moments on an open d shell can be several times too narrow."]}, "run_times": {"this_property": ["r²SCAN single point with band energies (24 atoms, 135 k-points, bands at 125 k-points, spin-polarised): 80 s on 16 vCPUs (Intel Xeon).", "r²SCAN single point, 6 runs (spin-polarised): from 31 s (24 atoms, 80 k-points) to 91 s (48 atoms, 40 k-points) on 16 vCPUs (Intel Xeon), summing to 6.8 min.", "Together these used 2.2 vCPU-hours."]}}